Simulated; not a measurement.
{"formula": "K3CaMn2Br9", "space_group": "P-3m1", "property": "magnetic ground state among collinear orders", "method": {"name": "r²SCAN+U+rVV10 (U = 1.7 eV on Mn)", "program": "dft", "known_error": "On oxides and halides with a U in our tests, it told rightly whether a magnet has a net moment or is an antiferromagnet in 158 of 184, missed measured ordered moments by 0.3 μB on average, and gave an order to 10 of 11 that really have none. Its competing phases and elements may have used any of our builds. Put on one zero, their energies agreed within 0.13 meV per atom in nine of ten, but about one magnetic run in fifty ended in another state."}, "notes": ["The moments are spins alone, and a site's is that within a sphere whose radius is about 0.4 of its atom's shortest bond.", "In our tests on five chlorides and bromides, the gap in r²SCAN with a U was up to 1.5 eV too narrow."], "caution": "Some of these results are doubtful; see the notes after them.", "values": {"magnetic_order": "antiferromagnetic", "kind_of_order_is_decided_in_this_method": true, "net_moment_μB_per_formula_unit": 0.0, "site_moments_μB": {"Mn": [4.51, -4.51]}, "list_of_orders": [{"order": "the ground state's order (spins opposed in all of the Mn–Mn pairs at 5.36 Å and all at 7.74 Å)", "energy_meV_per_magnetic_atom": -17.1}, {"order": "spins opposed in all of the Mn–Mn pairs at 5.36 Å and none at 7.74 Å", "energy_meV_per_magnetic_atom": -16.7}, {"order": "spins opposed in 2/3 of the Mn–Mn pairs at 5.36 Å and 1/3 at 7.74 Å", "energy_meV_per_magnetic_atom": -12.4}, {"order": "spins opposed in 2/3 of the Mn–Mn pairs at 5.36 Å and 2/3 at 7.74 Å", "energy_meV_per_magnetic_atom": -12.2}, {"order": "parallel spins", "energy_meV_per_magnetic_atom": 0}]}, "structure": {"cell": {"a": 7.62, "c": 9.411}, "sites": [["K", "1a", 0, 0, 0], ["K", "2d", "1/3", "2/3", 0.3127], ["Ca", "1b", 0, 0, 0.5], ["Mn", "2d", "1/3", "2/3", 0.8384], ["Br", "3e", 0.5, 0, 0], ["Br", "6i", 0.1706, 0.8294, 0.6767]], "relaxed_in": "r²SCAN+U+rVV10 (U = 1.7 eV on Mn)", "starting_structure": "a calculated one from the Alexandria database"}, "ground_state": {"method": "r²SCAN+U+rVV10", "program": "dft", "energy_above_hull_meV_per_atom": 69}, "notes_on_the_results": {"notes": ["By their coarse meshes of k-points, the list's energies can be several meV off.", "Spins are opposed in all of the Mn–Mn pairs at 5.35 Å and in none at 7.62 Å. The spins form alternating (001) layers, 3.0 to 6.4 Å apart. The pairs that Br bridges at over 140° are Mn–Br–Mn at 5.35 Å (180°), all opposed.", "This is the lowest state found from eight collinear starts. The list's distances and energies, per Mn, are from rougher runs with fewer k-points, on the structure relaxed from parallel spins. With the two compared states relaxed and with the full k-points, this state lies 17.2 meV per Mn below parallel spins. The list leaves out further states, from −6.9 up."]}}